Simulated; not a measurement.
{"material": "amorphous SiO₂/largely crystalline HfO₂ with an oxide layer of 75% Rb and 25% U", "family": "dipole layers between amorphous silica and largely crystalline hafnia", "design": {"dopant": "Rb", "codopant": "U", "share": 25}, "added_cations_1e14_per_cm2": {"Rb": 5.44, "U": 1.81}, "method": "Learned potentials made this structure. NEP89 quenched the two films, and PET-MAD relaxed them, and then, with every mass set to 25 u, melted the middle of the stack at 5000 K, held it at 3200 K for 4.5 ps, cooled it to 1400 K in 9 ps and then to 100 K, and relaxed it. r²SCAN at 500 eV (PAW, Γ point, dipole correction) then relaxed it for up to 12 steps, towards 0.12 eV/Å. Atoms tagged 0 stayed where the potentials put them, and those tagged 2 moved as one body. The undoped stacks' and crystalline oxides' values were calculated beforehand in the DFT code, with the same PAW files. A threshold shift is the vacuum step of a blank, which is the same stack with a layer of HfO₂, less this stack's.", "check_against_measurements": "This method missed its check: for six elements, differences between mean shifts were 0.32 V off, where 0.25 was allowed and predicting no change gives 0.44. That supports a large change's direction, and not its size. The other quantities are unchecked. No measured shift was compared for Rb. No measured shift was compared for U.", "limits": "There is no silicon channel, gate metal or fixed charge, and the layer was put at the interface by hand. The potentials have no explicit long-range electrostatics. PET-MAD's energies favour large dipoles more than r²SCAN's do, so it probably exaggerates differences between layers. The slab's free faces can set its gap. The melt's height is fixed by an assumed volume for each oxide, which the added thickness mostly repeats.", "note": "This is one small glass. Its step scatters from glass to glass by 0.6 to 1.2 V, depending on the layer, so only the mean of many is a prediction. A state's shares are as the DFT code divides it among the atoms, and another division would give other shares.", "zero_of_the_shifts": "The blank only adds HfO₂ to HfO₂, which should shift nothing, yet its vacuum step lies 0.26 ± 0.05 V from that of the stack with no layer, for an unknown cause. So the zero of these shifts is unsure by about that much, and those from the blank were mostly more negative than the measured ones.", "threshold_shift_of_all_cells_V": {"mean": -1.321, "standard_error": 0.109, "cells": 113, "mean_from_the_stack_with_no_layer": -1.048}, "r2SCAN": {"vacuum_step_hafnia_less_silica_eV": 0.495, "slab_gap_eV": 1.811, "highest_filled_state_shares": {"O": 0.9, "Si": 0.0, "Hf": 0.05, "U": 0.0, "Rb": 0.04}, "lowest_empty_state_shares": {"O": 0.1, "Si": 0.0, "Hf": 0.01, "U": 0.89, "Rb": 0.0}, "threshold_shift_V": -2.44, "largest_force_left_eV_per_angstrom": 0.097, "dopants": {"Rb": {"effective_coordination_number": 5.25, "oxygen_bond_angstrom": 2.878, "share_of_its_oxygens_on_Si": 0.43, "share_of_its_oxygens_on_Hf": 0.48}, "U": {"effective_coordination_number": 4.42, "oxygen_bond_angstrom": 2.041, "share_of_its_oxygens_on_Si": 0.25, "share_of_its_oxygens_on_Hf": 0.58}}, "Si_O_Si_bridges": 46, "oxygens_on_one_Si": 4, "O_O_bonds": 0}, "structure_from_the_learned_potentials": {"cell_angstrom": [10.5, 10.5, 30.0], "elements": "O O O O O Si Si O Si Si Si Si O O O O O O Si O O O Si O Si Si O Si Si O O O O O O Si O O O O Si O O O O Si Si Si O O O Si Si Si O O O O O O O Si O O O Si O O Si Si O O Hf Hf O Hf Hf O Hf O O O O O Hf O O O O Hf O O Hf Hf Hf Hf Hf O Hf O O Hf Hf O O O O O O O O Hf O O Hf O Hf O O O O O Hf O O Hf O O O O O Hf O O O O Hf O Hf O O O Hf O U O Rb O O Rb O O O Rb Rb O O Rb O Rb U", "tags": "11100010101011010011110001001100010111001110101101010011110111000111000021212112221112111112212111112221211122222222222121111112212221112112122211111111111111111", "positions_angstrom": [[7.968, 0.611, 11.901], [10.268, 8.166, 8.309], [4.033, 9.542, 18.88], [3.056, 2.138, 5.482], [9.836, 2.84, 7.775], [6.588, 8.017, 8.732], [9.247, 7.31, 12.146], [6.633, 6.939, 7.528], [2.857, 8.215, 9.564], [5.746, 5.693, 7.04], [5.497, 3.546, 11.557], [9.728, 3.36, 6.221], [9.697, 9.665, 10.382], [3.424, 1.299, 13.6], [7.892, 8.933, 8.577], [2.621, 0.376, 11.334], [4.562, 0.267, 6.65], [6.863, 2.815, 7.715], [6.363, 6.589, 11.642], [1.662, 2.664, 12.196], [6.624, 2.74, 12.397], [6.487, 7.402, 10.238], [1.737, 2.535, 6.316], [1.404, 1.349, 7.392], [3.181, 6.99, 6.895], [0.182, 7.048, 9.433], [0.522, 5.616, 8.724], [4.098, 9.515, 7.516], [9.293, 10.227, 11.825], [3.707, 9.27, 13.223], [2.936, 9.624, 8.668], [5.341, 8.984, 8.405], [10.031, 4.957, 6.346], [0.091, 0.626, 12.271], [1.696, 6.51, 6.494], [1.282, 1.316, 11.349], [3.736, 8.153, 10.914], [2.571, 6.939, 13.223], [3.284, 7.019, 8.53], [5.412, 4.876, 8.401], [3.817, 0.211, 12.473], [0.647, 1.656, 9.894], [6.028, 5.051, 11.35], [1.871, 3.975, 7.084], [10.458, 6.688, 12.973], [6.883, 3.196, 6.12], [1.146, 6.774, 14.126], [2.928, 2.838, 13.281], [3.531, 8.483, 6.393], [8.911, 7.514, 15.799], [0.426, 2.668, 5.36], [3.738, 7.807, 12.506], [5.512, 3.273, 8.515], [0.095, 1.511, 8.348], [9.526, 6.91, 10.571], [7.797, 6.614, 12.439], [1.426, 7.766, 10.165], [0.646, 6.552, 19.068], [6.562, 4.777, 5.991], [5.312, 0.49, 11.936], [6.659, 0.834, 14.286], [9.359, 9.401, 8.84], [9.449, 0.382, 8.25], [4.343, 6.039, 6.315], [8.344, 2.953, 5.513], [6.634, 1.11, 12.758], [5.389, 2.883, 10.074], [5.225, 7.145, 12.679], [0.892, 5.282, 7.186], [4.426, 1.811, 6.273], [4.299, 2.592, 7.696], [5.72, 2.302, 5.425], [7.502, 1.766, 24.21], [0.433, 2.587, 20.534], [2.249, 0.623, 24.629], [0.645, 8.043, 20.511], [4.001, 1.773, 24.209], [5.6, 9.451, 21.038], [8.976, 0.263, 19.143], [2.246, 5.877, 24.637], [0.499, 3.026, 22.631], [9.249, 8.316, 24.579], [2.055, 1.809, 17.267], [4.246, 1.534, 18.874], [4.067, 2.823, 20.537], [5.754, 0.623, 24.633], [3.832, 6.715, 18.991], [0.554, 3.915, 19.009], [5.788, 1.673, 20.917], [7.462, 2.942, 20.484], [0.981, 8.859, 18.397], [0.497, 5.552, 22.823], [3.997, 7.027, 24.207], [2.371, 0.555, 18.814], [9.25, 9.684, 23.1], [5.607, 5.463, 18.983], [7.72, 7.993, 20.424], [5.752, 4.198, 20.967], [9.412, 5.38, 19.259], [9.376, 9.426, 20.735], [9.247, 5.875, 24.64], [0.498, 1.769, 24.21], [5.75, 9.688, 23.104], [9.087, 1.663, 20.712], [5.749, 5.879, 24.636], [2.22, 9.419, 20.866], [5.982, 7.03, 20.254], [2.273, 4.139, 21.024], [7.502, 0.301, 22.812], [5.748, 3.065, 24.584], [9.25, 3.061, 24.592], [2.248, 9.69, 23.101], [2.246, 8.318, 24.573], [0.498, 8.278, 22.62], [7.5, 7.024, 24.209], [0.498, 0.305, 22.814], [9.249, 4.434, 23.118], [7.508, 3.024, 22.631], [5.745, 8.319, 24.579], [1.084, 7.956, 15.23], [4.0, 8.279, 22.621], [5.717, 5.696, 17.119], [2.321, 5.406, 19.451], [2.288, 6.883, 20.921], [2.322, 1.675, 20.518], [5.715, 0.254, 19.502], [0.934, 5.356, 14.818], [7.504, 8.273, 22.623], [3.998, 5.551, 22.824], [10.204, 2.893, 15.687], [4.003, 0.305, 22.817], [5.749, 4.439, 23.115], [2.251, 3.064, 24.584], [7.292, 9.487, 19.072], [9.292, 4.125, 20.954], [7.54, 4.464, 19.034], [0.497, 7.026, 24.206], [9.336, 6.806, 20.853], [3.956, 8.16, 20.44], [9.248, 0.618, 24.63], [7.341, 1.529, 18.85], [7.501, 5.551, 22.823], [2.246, 4.437, 23.113], [4.001, 3.026, 22.627], [10.14, 7.871, 17.139], [9.365, 9.817, 17.301], [4.697, 2.86, 16.464], [2.317, 5.037, 17.238], [4.105, 3.559, 12.393], [7.768, 4.978, 15.754], [9.123, 8.853, 12.66], [4.004, 4.168, 19.05], [8.571, 7.248, 18.566], [3.75, 7.426, 16.391], [0.942, 0.332, 15.148], [9.981, 5.397, 17.182], [2.563, 3.4, 14.698], [9.603, 3.752, 12.907], [0.369, 1.0, 19.135], [6.922, 9.372, 16.028], [1.039, 3.883, 16.487]]}, "structure_after_r2SCAN": {"cell_angstrom": [10.5, 10.5, 30.0], "elements": "O O O O O Si Si O Si Si Si Si O O O O O O Si O O O Si O Si Si O Si Si O O O O O O Si O O O O Si O O O O Si Si Si O O O Si Si Si O O O O O O O Si O O O Si O O Si Si O O Hf Hf O Hf Hf O Hf O O O O O Hf O O O O Hf O O Hf Hf Hf Hf Hf O Hf O O Hf Hf O O O O O O O O Hf O O Hf O Hf O O O O O Hf O O Hf O O O O O Hf O O O O Hf O Hf O O O Hf O U O Rb O O Rb O O O Rb Rb O O Rb O Rb U", "tags": "11100010101011010011110001001100010111001110101101010011110111000111000021212112221112111112212111112221211122222222222121111112212221112112122211111111111111111", "positions_angstrom": [[8.026, 0.621, 11.752], [10.285, 8.166, 8.264], [4.411, 9.506, 18.524], [3.056, 2.138, 5.482], [9.836, 2.84, 7.775], [6.588, 8.017, 8.732], [9.31, 7.32, 12.106], [6.633, 6.939, 7.528], [2.868, 8.219, 9.558], [5.746, 5.693, 7.04], [5.592, 3.514, 11.521], [9.728, 3.36, 6.221], [9.785, 9.642, 10.34], [3.589, 1.289, 13.449], [7.892, 8.933, 8.577], [2.657, 0.3, 11.264], [4.562, 0.267, 6.65], [6.863, 2.815, 7.715], [6.475, 6.539, 11.612], [1.757, 2.612, 12.13], [6.616, 2.645, 12.41], [6.541, 7.366, 10.214], [1.737, 2.535, 6.316], [1.404, 1.349, 7.392], [3.181, 6.99, 6.895], [0.19, 7.065, 9.411], [0.522, 5.616, 8.724], [4.098, 9.515, 7.516], [9.34, 10.22, 11.768], [3.76, 9.216, 13.148], [2.936, 9.624, 8.668], [5.341, 8.984, 8.405], [10.031, 4.957, 6.346], [0.145, 0.597, 12.234], [1.696, 6.51, 6.494], [1.341, 1.266, 11.312], [3.821, 8.149, 10.84], [2.72, 6.79, 13.016], [3.284, 7.019, 8.53], [5.412, 4.876, 8.401], [3.898, 0.139, 12.364], [0.67, 1.65, 9.877], [6.199, 4.989, 11.316], [1.871, 3.975, 7.084], [10.619, 6.764, 12.793], [6.883, 3.196, 6.12], [1.312, 6.641, 13.929], [3.062, 2.82, 13.154], [3.531, 8.483, 6.393], [9.258, 7.452, 15.438], [0.426, 2.668, 5.36], [3.845, 7.76, 12.418], [5.512, 3.273, 8.515], [0.095, 1.511, 8.348], [9.51, 6.936, 10.51], [7.894, 6.576, 12.424], [1.439, 7.771, 10.151], [0.98, 6.549, 18.718], [6.562, 4.777, 5.991], [5.385, 0.367, 11.778], [6.718, 0.601, 14.15], [9.369, 9.39, 8.817], [9.449, 0.382, 8.25], [4.343, 6.039, 6.315], [8.344, 2.953, 5.513], [6.676, 0.993, 12.651], [5.472, 2.838, 10.048], [5.333, 7.121, 12.609], [0.892, 5.282, 7.186], [4.426, 1.811, 6.273], [4.299, 2.592, 7.696], [5.72, 2.302, 5.425], [7.881, 1.781, 23.851], [0.77, 2.559, 20.215], [2.628, 0.638, 24.27], [1.012, 8.064, 20.15], [4.38, 1.788, 23.85], [5.993, 9.44, 20.676], [9.329, 0.248, 18.796], [2.625, 5.891, 24.278], [0.877, 3.041, 22.272], [9.628, 8.331, 24.22], [2.351, 1.805, 16.994], [4.566, 1.5, 18.554], [4.415, 2.829, 20.185], [6.132, 0.637, 24.274], [4.202, 6.7, 18.643], [0.897, 3.903, 18.695], [6.15, 1.674, 20.562], [7.81, 2.929, 20.134], [1.323, 8.89, 18.129], [0.875, 5.566, 22.464], [4.376, 7.041, 23.848], [2.708, 0.484, 18.575], [9.628, 9.699, 22.741], [5.962, 5.459, 18.637], [8.058, 8.017, 20.115], [6.11, 4.2, 20.591], [9.752, 5.362, 18.962], [9.732, 9.428, 20.387], [9.626, 5.889, 24.281], [0.877, 1.784, 23.851], [6.129, 9.702, 22.745], [9.421, 1.643, 20.366], [6.128, 5.893, 24.277], [2.6, 9.454, 20.487], [6.344, 7.021, 19.906], [2.661, 4.152, 20.658], [7.88, 0.316, 22.453], [6.127, 3.08, 24.225], [9.629, 3.076, 24.233], [2.627, 9.705, 22.742], [2.624, 8.332, 24.214], [0.877, 8.292, 22.261], [7.878, 7.038, 23.85], [0.877, 0.319, 22.455], [9.627, 4.448, 22.758], [7.887, 3.039, 22.272], [6.124, 8.334, 24.22], [1.395, 7.811, 15.04], [4.378, 8.293, 22.262], [6.092, 5.751, 16.777], [2.681, 5.414, 19.093], [2.652, 6.905, 20.546], [2.663, 1.676, 20.204], [6.077, 0.259, 19.156], [1.023, 5.191, 14.483], [7.882, 8.288, 22.264], [4.377, 5.566, 22.465], [10.458, 2.775, 15.531], [4.381, 0.319, 22.458], [6.128, 4.454, 22.756], [2.63, 3.079, 24.225], [7.649, 9.48, 18.729], [9.656, 4.103, 20.61], [7.9, 4.457, 18.679], [0.876, 7.04, 23.847], [9.672, 6.808, 20.506], [4.341, 8.148, 20.087], [9.626, 0.633, 24.271], [7.696, 1.522, 18.489], [7.88, 5.565, 22.464], [2.625, 4.452, 22.754], [4.38, 3.041, 22.268], [10.438, 7.788, 16.849], [9.679, 9.724, 16.949], [5.03, 2.757, 16.158], [2.591, 5.034, 16.912], [4.154, 3.604, 12.232], [8.097, 4.856, 15.49], [9.113, 8.859, 12.6], [4.367, 4.155, 18.668], [8.908, 7.254, 18.227], [4.047, 7.394, 16.085], [1.109, 0.232, 15.05], [10.271, 5.358, 16.895], [2.815, 3.41, 14.57], [9.777, 3.745, 12.784], [0.71, 0.983, 18.813], [7.132, 9.071, 15.876], [1.31, 3.789, 16.298]]}, "run_times": ["melt and quench of 2 cells with the learned potential PET-MAD, 64 runs (161 atoms): 2,244 to 7,553 s each on 4 vCPUs (AMD EPYC, Intel Xeon).", "r²SCAN relaxation, 122 runs (161 atoms): 326 to 2,683 s each on 16 vCPUs (AMD EPYC, Intel Xeon).", "HSE06 single point, 2 runs (161 atoms): 611 to 837 s each on 16 vCPUs (AMD EPYC)."]}